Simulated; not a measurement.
{"formula": "In4Sb3As", "space_group": "P-43m", "property": "optical response and colour of a metal", "method": {"name": "r²SCAN+rVV10", "program": "dft", "known_error": "In our tests on 21 metals, its reflectance near 633 nm missed the measured one by 4 percentage points in the median, but by 19 to 28 in copper, TiN and AuAl₂, and in an earlier test by 38 in VN."}, "notes": ["The spectrum is that of independent particles, without local fields or spin–orbit coupling. The free electrons' damping isn't calculated, but taken as 0.1 eV. The transitions between bands are smeared by 0.1 eV, and their lifetimes, which would smooth peaks and dips, are left out.", "A reflectance is a flat surface's at normal incidence, and the colour is that of its mirror reflection in daylight. They and ε are means over polarisations. The film is free-standing and has that mean ε, and the sunlight is AM1.5G. The sphere is far smaller than the wavelength, and a value for a range is a mean over photon energy. The dip is the lowest clear local minimum from 390 to 750 nm, and its place is only rough."], "caution": "Some of these results are doubtful; see the notes after them.", "structure": {"cell": {"a": 6.413}, "sites": [["In", "4e", 0.2413, 0.2413, 0.2413], ["Sb", "3c", 0, 0.5, 0.5], ["As", "1a", 0, 0, 0]], "relaxed_in": "r²SCAN+rVV10", "starting_structure": "an ordered model of a disordered alloy, made by putting other elements into a structure from the Materials Project or the Crystallography Open Database and relaxing it with the learned potential PET-OMat"}, "values": {"unscreened_plasma_energy_of_free_electrons_eV": null, "lowest_plasmon_eV": null, "interband_onset_eV": null, "reflectance_percent": {"450 nm": 39, "550 nm": 39, "633 nm": 40, "650 nm": 41}, "permittivity_at_633_nm": {"ε1": 13, "ε2": 11}, "dip_in_reflectance": {"wavelength_nm": 490, "reflectance_percent": 38}, "interband_ε2": {"0.5 eV": 2.6, "0.75 eV": 2.7, "1 eV": 3.0, "1.25 eV": 3.6, "1.5 eV": 5.7, "2 eV": 11, "3 eV": 11, "5 eV": 10}, "colour_CIELAB": {"L*": 69, "a*": 1, "b*": 1, "C*": 1}, "sunlight_absorbed_by_an_opaque_piece_percent": 61, "daylight_through_a_10_nm_film_percent": 34, "absorption_of_a_small_sphere_in_water_um2_per_um3": {"400 to 700 nm": 8.4, "700 to 1350 nm": 1.7}, "mean_interband_ε2_from_800_to_2500_nm": 3.4}, "ground_state": {"method": "r²SCAN+rVV10", "program": "dft", "energy_above_hull_meV_per_atom": 15, "magnetic_order": "none"}, "notes_on_the_results": {"notes": ["In this method it is a semimetal, whose few free carriers depend on how the Fermi level is smeared. Their plasma energy comes out about 0.2 eV, which is too rough to count as a value, and the plasmon gets none either.", "Up to 8 eV, the mean ε₂ of the transitions between bands has a local peak of 25 at 3.9 eV. It is already over 1 at 0.3 eV, the lowest energy that is looked at, so no onset is given.", "The absorption of a small sphere of it in water has no strong, clear peak between 0.5 and 5 eV, but rises to 54 μm² per μm³ by 5 eV. The sphere's plasmon needs ε₁ near −3.5 and a small ε₂.", "The remaining notes are on the crystal's structure and ground state.", "The ground state's bands, in r²SCAN+rVV10, touch or overlap only slightly, and that functional can close a real gap."]}, "run_times": {"this_property": ["r²SCAN+rVV10 single point with independent-particle optics (8 atoms, 256 k-points, 71 empty bands): 10 min on 4 vCPUs (AMD EPYC)."]}}